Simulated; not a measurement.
{"formula": "Zr5C3N2", "space_group": "R-3m", "property": "surface energy and work function", "of": {"face": "(1 0 -1 10)", "termination": "Zr5C3N2, with Zr5C3N2 at 2.33 Å beneath it as cut"}, "method": {"name": "r²SCAN on a slab", "program": "dft", "known_error": "In our r²SCAN tests, work functions were 0.2 eV too low on average and up to 0.7 (37 faces of 16 crystals), and five elements' mean surface energies within 21% of measurement; compounds' are untested."}, "notes": ["The surface stress is rough: in our test on one face of a metal, it went from 0.8 to 1.9 N/m with the mesh and the thickness.", "The slab is bare and stoichiometric. A learned potential (PET-OMat) chose its cut and starting positions, from which r²SCAN relaxed it. A reconstruction may have been missed, and no other thickness was tried."], "structure": {"cell": {"a": 3.296, "c": 40.453}, "sites": [["Zr", "3a", 0, 0, 0], ["Zr", "6c", 0, 0, 0.1994], ["Zr", "6c", 0, 0, 0.3995], ["C", "3b", 0, 0, 0.5], ["C", "6c", 0, 0, 0.2988], ["N", "6c", 0, 0, 0.1002]], "relaxed_in": "r²SCAN", "starting_structure": "a calculated one, made by putting other elements into a structure from the Materials Project or the Crystallography Open Database and relaxing it with the learned potential PET-OMat", "slab": {"atoms": 50, "thickness_A": 11.7, "surface_cell": {"a": 3.3, "b": 16.5, "gamma": 90.0}}}, "values": {"surface_energy_J_per_m2": 1.63, "work_function_eV": 2.88, "tensile_surface_stress_averaged_over_directions_N_per_m": 2.4, "outer_atoms_move_out_from_slab_middle_A": {"C": -0.02, "Zr": -0.11, "N": -0.06}}, "ground_state": {"method": "r²SCAN", "program": "dft", "energy_above_hull_meV_per_atom": 8, "magnetic_order": "none"}, "notes_on_the_results": {"notes": ["The cut breaks 36.8 Zr–Zr (3.26 to 3.34 Å), 11.0 Zr–C (2.29 to 2.36 Å) and 7.4 Zr–N (2.34 to 2.35 Å) bonds per nm², for the two new faces together."]}, "run_times": {"this_property": ["The learned potential PET-OMat, first guess at the structure, which DFT may not use (10 atoms): 8 s on 4 vCPUs (Intel Xeon).", "The learned potential PET-OMat, screening and relaxations of candidate slabs, 3 runs (at most 112 atoms): from 18 s (1 face) to 2.6 min (14 faces) on 16 vCPUs, summing to 3.6 min.", "r²SCAN relaxation in a fixed cell (50 atoms, 33 k-points, cell with vacuum, 5 steps): 4 s on one H100 GPU.", "r²SCAN single point (50 atoms, 68 k-points, cell with vacuum): 32 s on 16 vCPUs (AMD EPYC).", "r²SCAN single point (10 atoms, 1,904 k-points): 64 s on 4 vCPUs (AMD EPYC).", "r²SCAN relaxation in a fixed cell, 3 runs (cell with vacuum): from 21 s (20 atoms, 77 k-points, 5 steps) to 1.7 min (80 atoms, 18 k-points, 6 steps) on 16 vCPUs (AMD EPYC), summing to 3.4 min.", "r²SCAN single point, 6 runs: from 25 s (10 atoms, 1,564 k-points) to 99 s (80 atoms, 36 k-points, cell with vacuum) on 16 vCPUs (AMD EPYC), summing to 5.7 min.", "Together these used 3.6 vCPU-hours and 4 s of an H100.", "These runs were for 4 cuts of its faces together."]}}